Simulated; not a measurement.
{"formula": "SrLaMnN4", "space_group": "P2_1/m", "property": "effective masses", "method": {"name": "r²SCAN without spin–orbit coupling or phonons, as the bare bands' conductivity masses, averaged over each edge's carriers at 300 K", "program": "The DFT code and BoltzTraP2 26.3.1"}, "notes": ["A carrier's mass is the harmonic mean over directions.", "The distance to the next band is the least at one k-point, among the states within 0.1 eV of the edge.", "Coordinates of k are in the reciprocal axes of the conventional cell.", "The remaining notes are on the crystal's structure and ground state.", "The gap in r²SCAN is typically 20 to 30% too narrow, by our tests."], "caution": "Some of these results are doubtful; see the notes after them.", "structure": {"cell": {"a": 5.777, "b": 5.438, "c": 7.274, "beta": 106.37}, "sites": [["Sr", "2e", 0.2195, 0.25, 0.4404], ["La", "2e", 0.2683, 0.25, 0.9588], ["Mn", "2e", 0.7169, 0.25, 0.7927], ["N", "2e", 0.8702, 0.25, 0.0278], ["N", "2e", 0.9188, 0.25, 0.6643], ["N", "4f", 0.4627, 0.5048, 0.2504]], "relaxed_in": "r²SCAN", "starting_structure": "a calculated one from the Alexandria database"}, "values": {"electron_mass_mₑ": 1.7, "electron_masses_by_direction_mₑ": {"along b": 1.1, "at 5° from c": 1.4, "at 5° from the normal to the bc plane": 5.8}, "electron_density_of_states_mass_mₑ": 2.8, "effective_density_of_conduction_states_at_300_K_per_cm3": 1.2e+20, "conduction_bottom_at": "near k = (0.18, 0, 0)", "distance_to_the_next_conduction_band_eV": 0.45, "hole_mass_mₑ": 3.8, "hole_masses_by_direction_mₑ": {"along b": 2.9, "at 17° from the normal to the bc plane": 3.8, "at 17° from c": 5.5}, "hole_density_of_states_mass_mₑ": 8.2, "effective_density_of_valence_states_at_300_K_per_cm3": 5.9e+20, "valence_top_at": "near k = (0.35, 0, 0.25)", "distance_to_the_next_valence_band_eV": 0.0}, "ground_state": {"method": "r²SCAN", "program": "dft", "energy_above_hull_meV_per_atom": 71, "magnetic_order": "none"}, "notes_on_the_results": {"on_the_method": {"known_error": "We have no test on bands as narrow as its holes', whose masses depend strongly on the functional, and whose real carriers often hop as small polarons."}}, "run_times": {"this_property": ["r²SCAN single point with band energies, 5 runs (14 atoms, 48 k-points): from 10 s (bands at 77 k-points) to 27 s (bands at 320 k-points) on 16 vCPUs (AMD EPYC), summing to 86 s.", "r²SCAN single point with band energies (14 atoms, 48 k-points, bands at 2 k-points): 14 s on 4 vCPUs (AMD EPYC).", "BoltzTraP2, band interpolation and Boltzmann transport (14 atoms, 7 bands, 575 irreducible k-points): 9 s on 4 vCPUs (AMD EPYC).", "Together these used 24 vCPU-minutes."]}}